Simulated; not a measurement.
{"formula": "ZnAlF5·2H2O", "space_group": "Imma", "property": "effective masses", "method": {"name": "r²SCAN without spin–orbit coupling or phonons, as the bare bands' conductivity masses, averaged over each edge's carriers at 300 K", "program": "The DFT code and BoltzTraP2 26.3.1", "known_error": "We have no test on bands as narrow as its holes', whose masses depend strongly on the functional, and whose real carriers often hop as small polarons, while in our tests the electrons' masses of 12 semiconductors were 8% off HSE06's."}, "notes": ["A carrier's mass is the harmonic mean over directions.", "The distance to the next band is the least at one k-point, among the states within 0.1 eV of the edge.", "Values are capped at 50 mₑ. A heavier mass is only rough, and the interpolation's noise can make it far too light.", "Coordinates of k are in the reciprocal axes of the conventional cell.", "The remaining notes are on the crystal's structure and ground state.", "The gap in r²SCAN is typically 20 to 30% too narrow, by our tests."], "structure": {"cell": {"a": 7.183, "b": 10.399, "c": 6.44}, "sites": [["Zn", "4a", 0, 0, 0], ["Al", "4c", 0.25, 0.25, 0.25], ["O", "8h", 0, 0.0687, 0.7067], ["H", "16j", 0.1082, 0.0905, 0.6231], ["F", "4e", 0, 0.25, 0.3131], ["F", "16j", 0.2131, 0.1277, 0.0571]], "relaxed_in": "r²SCAN", "starting_structure": "a calculated one from the Materials Project"}, "values": {"electron_mass_mₑ": 0.54, "electron_masses_by_direction_mₑ": {"along a": 0.52, "along c": 0.54, "along b": 0.57}, "electron_density_of_states_mass_mₑ": 0.54, "effective_density_of_conduction_states_at_300_K_per_cm3": 9.8e+18, "conduction_bottom_at": "Γ", "distance_to_the_next_conduction_band_eV": 2.96, "hole_mass_mₑ": 5.4, "hole_masses_by_direction_mₑ": {"along c": 2.7, "along b": 5.4, "along a": "over 50"}, "hole_density_of_states_mass_mₑ": 11, "effective_density_of_valence_states_at_300_K_per_cm3": 9.5e+20, "valence_top_at": "near k = (0, 0, 0.53)", "distance_to_the_next_valence_band_eV": 0.0}, "ground_state": {"method": "r²SCAN", "program": "dft", "energy_above_hull_meV_per_atom": 0, "magnetic_order": "none"}, "notes_on_the_results": {"notes": ["Holes, whose edge lies at a point near k = (0, 0, 0.53): 2.74 mₑ along c, 5.36 along b and 220 along a, with a harmonic mean of 5.40. Their density-of-states mass, with all bands and valleys, is 11.3 mₑ. At the edge's own wavevector, the next band lies 0.17 eV lower. Among the states within 0.1 eV of the edge, that vertical distance falls to zero."]}, "run_times": {"this_property": ["r²SCAN single point with band energies, 5 runs (26 atoms, 48 k-points): from 8 s (bands at 73 k-points) to 16 s (bands at 320 k-points) on 16 vCPUs (AMD EPYC), summing to 63 s.", "BoltzTraP2, band interpolation and Boltzmann transport (26 atoms, 6 bands, 358 irreducible k-points): 5 s on 4 vCPUs (AMD EPYC).", "Together these used 17 vCPU-minutes."]}}